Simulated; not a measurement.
{"formula": "Ce2PdIn8", "space_group": "P4/mmm", "property": "relaxed structure and formation energy", "method": {"name": "r²SCAN", "program": "dft", "known_error": "On alloys and other crystals with few anions or none in our tests, it missed measured formation enthalpies by 0.05 eV per atom and volumes by 1.5% on average."}, "notes": ["A learned potential took the relaxation's first steps, and DFT finished it. No distortion of lower symmetry was looked for, except any that an order of spins or orbitals brings, so the crystal may be unstable against one.", "The hull is built from a list of measured and predicted phases of these elements, in the same method. Most of those were relaxed by a learned potential and then loosely by DFT, which in a few left the potential's cell as it was.", "In our tests the cohesive energies of 22 transition metals missed by 0.4 eV per atom on average, and a compound carries its elements' errors in proportion.", "The states at the Fermi level are averaged over about 0.1 eV.", "A label such as In1 counts that element's sites, in the structure's order.", "Our list of phases has no other structure of this formula, so none was compared.", "r²SCAN leaves the 4f electron of trivalent Ce at the Fermi level, which can make an insulator a metal. A partly filled 4f shell has several states in r²SCAN, and a calculation can end in one that is up to 0.1 eV per atom above the lowest.", "r²SCAN can give a metal moments that are too large, or that the real one lacks, and can choose the wrong order.", "The moment on Ce is the spin alone, without the orbital moment, which opposes the spin and is usually larger."], "structure": {"cell": {"a": 4.729, "c": 12.185}, "sites": [["Ce", "2g", 0, 0, 0.3092], ["Pd", "1a", 0, 0, 0], ["In", "2e", 0, 0.5, 0.5], ["In", "2h", 0.5, 0.5, 0.3065], ["In", "4i", 0, 0.5, 0.1231]], "relaxed_in": "r²SCAN", "before_relaxation": {"source": "a calculated one from the Materials Project", "space_group": "P4/mmm", "cell": {"a": 4.733, "c": 12.198}, "sites": [["Ce", "2g", 0, 0, 0.309], ["Pd", "1a", 0, 0, 0], ["In", "2e", 0, 0.5, 0.5], ["In", "2h", 0.5, 0.5, 0.3054], ["In", "4i", 0, 0.5, 0.1226]]}}, "values": {"formation_energy_eV_per_atom": -0.559, "energy_above_hull_meV_per_atom": 0, "cohesive_energy_eV_per_atom": 3.4, "band_gap_eV": 0.0, "states_at_fermi_level_per_eV_per_atom": 0.49, "unenhanced_sommerfeld_coefficient_mJ_per_K2_per_mol_of_atoms": 1.16, "density_g_per_cm3": 7.95, "volume_Å3_per_atom": 24.78, "magnetic_order": "antiferromagnetic", "kind_of_order_is_decided_in_this_method": true, "net_moment_μB_per_formula_unit": 0.0, "dimensions_of_bonding": 3, "is_polar": false, "nearest_neighbours_Å": {"Pd–In": 2.8, "In–In": 3.0, "Ce–In": 3.28}, "neighbours": {"Ce": "12 In (4 at 3.28, 4 at 3.32 and 4 at 3.34 Å)", "Pd": "8 In at 2.80 Å [cube]", "In1": "4 Ce at 3.32 Å and 8 In at 3.34 Å [cuboctahedron]", "In2": "8 In (4 at 3.25 and 4 at 3.34 Å) and 4 Ce at 3.34 Å [cuboctahedron]", "In3": "2 Pd at 2.80 Å, 7 In (1 at 3.00, 2 at 3.25 and 4 at 3.34 Å) and 2 Ce at 3.28 Å"}, "shortest_distances_of_other_pairs_Å": {"Ce–Pd": 3.77}, "lowest_mixture_of_other_formulas": [{"formula": "Ce5Pd2In19", "space_group": "P4/mmm", "share_of_atoms": 0.946, "formation_energy_eV_per_atom": -0.558, "structure_is_from": "OQMD"}, {"formula": "Pd3In7", "space_group": "Im-3m", "share_of_atoms": 0.036, "formation_energy_eV_per_atom": -0.458, "structure_is_from": "the Materials Project"}, {"formula": "Pd2In3", "space_group": "P-3m1", "share_of_atoms": 0.018, "formation_energy_eV_per_atom": -0.556, "structure_is_from": "the Materials Project"}], "energy_above_that_mixture_meV_per_atom": -4}, "measured": ["Measurements find no magnetic order, down to 0.35 K, by heat capacity and resistivity, on a polycrystal (Kaczorowski et al., arXiv:1001.4607, 2010).", "The measured Weiss temperature is −50 K, along c, fitted above 100 K, from the magnetic susceptibility, on a single crystal (Kratochvilova et al., arXiv:1504.04503, 2015).", "The measured Weiss temperature is −90 K, in the basal plane, for a field along a, fitted above 50 K, from the magnetic susceptibility, on a single crystal (Kratochvilova et al., arXiv:1504.04503, 2015).", "The measured effective moment of the f ion is 2.41 μB, fitted above 70 K, from a Curie–Weiss fit, on a polycrystal (Kaczorowski et al., arXiv:1001.4607, 2010).", "The measured effective moment of the f ion is 2.6 μB, along a, with the field along a, fitted above 50 K, by magnetic susceptibility, on a single crystal (Kratochvilova et al., arXiv:1504.04503, 2015).", "The measured superconducting critical temperature is 0.68 K, by heat capacity, on single crystals (Tokiwa et al., arXiv:1108.2362, 2011).", "Measured: Sommerfeld coefficient 136 mJ/(K²·mol of atoms) (Ho2CoGa8 type, approximate, heavy-fermion state at low temperature).", "Measured: band gap 0 eV (a metal, no gap)."], "notes_on_the_results": {"notes": ["The formation energy is relative to fcc Ce, fcc Pd (ferromagnetic in r²SCAN, unlike the real metal; the moments lower it by about 10 meV per atom) and tetragonal In.", "The relaxed crystal is itself among the listed phases, one from the Materials Project, and the Materials Project or the COD lists a sample in its space group."]}, "run_times": {"relaxation_and_ground_state": ["r²SCAN single point, 4 runs (11 atoms): from 34 s (32 k-points, spin-polarised) to 2.1 min (128 k-points, spin-polarised, light settings) on 4 vCPUs (AMD EPYC), summing to 4.2 min.", "r²SCAN single point, 15 runs (spin-polarised): from 36 s (22 atoms, 64 k-points, light settings) to 4.9 min (22 atoms, 243 k-points) on 16 vCPUs, summing to 19 min.", "r²SCAN relaxation, 5 runs (spin-polarised): from 91 s (11 atoms, 144 k-points, 6 steps) to 2.8 min (22 atoms, 200 k-points, 4 steps) on 16 vCPUs (AMD EPYC), summing to 11 min.", "r²SCAN relaxation (22 atoms, 243 k-points, spin-polarised, 4 steps): 7.6 min on 32 vCPUs (AMD EPYC).", "r²SCAN single point with band energies, 3 runs (22 atoms, 243 k-points, bands at 58 k-points, spin-polarised): 1.7 to 2.5 min each on 16 vCPUs (AMD EPYC), summing to 6.2 min.", "Together these used 14 vCPU-hours."]}}